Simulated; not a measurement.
{"formula": "LiEuSb", "space_group": "Pnma", "property": "orbital make-up of the electronic states", "method": {"name": "r²SCAN+rVV10, with Löwdin's projections of the states", "program": "our DFT code", "known_error": "In our tests on 61 crystals, our DFT code and VASP agreed within 0.05 eV on a centre and 1 point on a share nine times in ten, but another choice of orbitals often changes a share by 10 to 60% of itself, and typically moves a centre by 0.1 eV, or by 0.3 for an early metal's d and 0.7 for a metal's p."}, "notes": ["Our DFT code projects the states on free atoms' orbitals, made orthogonal by Löwdin's method, and our own script averages over energy, so counts and shares are approximate.", "A shell's centre is the mean energy of the middle 80% of its filled states, over all its element's atoms, and its marks are the means around their 10% and 90% points. Its count includes its share of the bonds, so a formally empty shell has one too.", "Energies are from the Fermi level, and states are counted down to −12 eV, or −17 for Eu 5d, Sb 5s and Sb 5p. A shell may have gaps between its marks, so its centre is a mean and needn't be a level. Weight in a distant band can pull a mark far out, and the centre too.", "Densities of states are of both spins, and are converged to about 5%, except beside narrow peaks and in dips. Those at the Fermi level are averaged over about 0.1 eV, so beside a steep edge they take in its tail.", "The rest of the states lies in shells that aren't named, such as most elements' outer s, or in no orbital, as between the atoms. Most metals' empty p shells aren't projected on, so their neighbours' counts and shares take in part of that weight.", "The d shell of Eu is wide enough to take in part of the neighbours' states, so its weight in the filled states and at the Fermi level can be too high.", "These states are calculated without spin–orbit coupling, which would split Eu 4f and Sb 5p.", "The remaining notes are on the crystal's structure and ground state.", "r²SCAN can make the volume of a compound of divalent Eu 5% too small."], "caution": "The crystal's structure or ground state is in some doubt; see the notes after the results.", "structure": {"cell": {"a": 7.79, "b": 4.749, "c": 8.296}, "sites": [["Li", "4c", 0.164, 0.25, 0.0772], ["Eu", "4c", 0.0034, 0.25, 0.7118], ["Sb", "4c", 0.2737, 0.25, 0.4078]], "relaxed_in": "r²SCAN+rVV10", "starting_structure": "a calculated one from the Materials Project"}, "values": {"filled_shells": {"Eu 5d": {"electrons_per_atom": 1.5, "centre_eV": null, "lower_mark_eV": null, "upper_mark_eV": -1.1}, "Eu 4f": {"electrons_per_atom": 6.9, "centre_eV": -0.31, "lower_mark_eV": -0.4, "upper_mark_eV": -0.2}, "Sb 5s": {"electrons_per_atom": 1.5, "centre_eV": -9.33, "lower_mark_eV": -9.7, "upper_mark_eV": -8.7}, "Sb 5p": {"electrons_per_atom": 4.1, "centre_eV": -2.49, "lower_mark_eV": -3.7, "upper_mark_eV": -1.6}}, "states_at_the_fermi_level_per_eV_per_atom": 0.15, "mean_states_per_eV_per_atom_in_ranges_from_the_fermi_level": {"−1.5 to 0 eV": 1.62, "−0.3 to 0 eV": null, "0 to 0.3 eV": 0.13, "0 to 1.5 eV": 0.37}, "shares_at_the_fermi_level_percent": {"Eu 4f": 58, "Eu 5d": 30, "Sb 5p": 8, "the rest": 4}, "states_at_the_fermi_level_per_eV_per_atom_of_its_element": {"Eu 5d": 0.13, "Eu 4f": 0.26, "Sb 5s": 0.001, "Sb 5p": 0.035}}, "ground_state": {"method": "r²SCAN+rVV10", "program": "our DFT code", "energy_above_hull_meV_per_atom": 0, "magnetic_order": "ferromagnetic"}, "notes_on_the_results": {"notes": ["Part of Eu 5d lies far down, among the s bands, which pull its lower mark down to −9.2 eV, and can pull its centre too, which comes out at −3.18 eV, so neither is given as a value.", "No value is given for the mean density of states from −0.3 to 0 eV, since the k-mesh may be too coarse for it.", "Within 1.5 eV of the Fermi level the density of states, per eV and atom and averaged over about 0.1 eV, is highest (10.34) at −0.30 eV. It stays above half of that from −0.42 to −0.23 eV. Within 1.5 eV of the Fermi level it is lowest (0.009) at −0.65 eV.", "The remaining notes are on the crystal's structure and ground state.", "r²SCAN puts europium's filled 4f states too high, which often closes a gap, and then makes its magnetic order unreliable. In that functional the crystal's electrons nearly fill whole bands, so the real one may well be a semiconductor.", "r²SCAN+rVV10 can choose the wrong magnetic order in a metal."]}, "run_times": {"this_property": ["Our DFT code, r²SCAN+rVV10 single point with density of states (12 atoms, 200 k-points, 1,008-point k-mesh for the density of states, spin-polarised): 81 s on 16 vCPUs (AMD EPYC)."]}}